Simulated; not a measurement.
{"material": "Ni₂P on β-Ga₂O₃(001)", "family": "contacts to zinc oxide and gallium oxide", "design": {"semiconductor": "beta-Ga2O3", "face": "(001)", "contact": "Ni2P"}, "name": "Ni₂P on β-Ga₂O₃(001)", "semiconductor": "beta-Ga2O3", "semiconductor_face": "(001)", "contact": "Ni2P", "contact_structure": "relaxed from COD 1537576", "contact_space_group": "P-62m", "spin": "none, so any magnetic order is left out", "terminating_element": null, "segregated_element": null, "method": "Periodic cells of alternating semiconductor and contact, each with two interfaces and its own orientation of the contact, which takes the strain. The learned potential PET-MAD chose each cell's endings and arrangement. The DFT code then relaxed all but the semiconductor's middle in r²SCAN (PAW, 480 eV). A barrier joins r²SCAN's Fermi level to the bulk's HSE06 band edges through the electrostatic potential in that middle. It and the interface energy are means of the cell's two interfaces. The interface energy is against the bulk semiconductor and the strained contact, whose strain energy is the learned potential's, at the chemical potentials given, which are in the middle of any range that is left free, and against the pure element for any added atoms. That with no reservoir has each cell at the potentials that favour it least, of those that the two crystals allow. A relaxation has settled once its forces are under 0.12 eV/Å and the next step promises under 0.03 eV, or once they are under 0.35 eV/Å and two steps have gained under 0.03 eV.", "check_against_measurements": {"summary": "This method failed its comparison with measurements on such contacts. Against published electron barriers of 28 contacts on ZnO and β-Ga₂O₃, it was 0.57 eV off (root mean square), and 0.28 eV too low on average. The difference between two contacts was 0.75 eV off, which is worse than the 0.25 eV of predicting none, as it makes barriers vary with the metal far more than measured ones do. Compounds and interface energies are unchecked. That comparison came before the search was made to favour stoichiometric faces, and a rerun of most of its cases was still worse than predicting none. The calculated gaps of ZnO and β-Ga₂O₃ are only 2.50 and 4.19 eV, against a measured 3.35 (as quoted in Allen's thesis, University of Canterbury, 2008) and 4.88 (as quoted by Mock et al., Physical Review B 96, 245205, 2017), so hole barriers are probably too low. So these values are this method's, and aren't known to be a real contact's.", "properties": {}}, "notes": ["every interface is clean and at 0 K; the search lets the outer 3 to 4 Å of each crystal mix, which for a reactive metal can take up most or all of the contact, as that may be only 11 Å thick", "the search is short and can miss the lowest arrangement, and the barriers have no image lowering or band bending", "the k-mesh is shifted to leave out the zone's centre, so states at a band's very edge aren't sampled; a negative barrier means that the Fermi level lies in the band, and its size is rough", "in choosing the cells, any more or less O than a stoichiometric face has was priced at whichever end of the semiconductor's range of chemical potentials favours it least"], "caution": "Some of these results are doubtful; see the notes after them.", "electron_barrier_eV": 0.9, "hole_barrier_eV": 3.29, "hse06_band_gap_eV": 4.19, "interface_energy_J_per_m2": 1.46, "interface_energy_with_no_reservoir_J_per_m2": 1.66, "values_are": "means over the cells", "cells_without_a_result": 0, "barrier_standard_error_eV": 0.16, "barrier_standard_error_is": "from the 0.27 eV by which such a contact's cells usually scatter", "chemical_potentials_against_the_elements_eV": {"Ga": -2.61, "O": -1.74, "Ni": -0.37, "P": -0.74}, "cells": [{"contact_face": "(10-11)", "contact_strains_percent": [4.6, 1.4], "area_angstrom2": 74.5, "formula": "Ga64Ni55O96P31", "electron_barrier_eV": 0.83, "hole_barrier_eV": 3.36, "interface_energy_J_per_m2": 1.38, "rough_electron_barriers_at_the_semiconductors_upper_and_lower_faces_from_the_field_in_its_middle_eV": [1.06, 0.59], "k_mesh": [4, 2, 1], "largest_force_eV_per_angstrom": 0.041, "relaxation_settled": true, "thickest_mixed_layer_angstrom": 0.0, "contact_atoms": 86, "contact_atoms_over_3.6_angstrom_from_the_semiconductors": 54, "structure_from_the_learned_potential": {"lattice_angstrom": [[-6.077, 0.0, 0.0], [0.0, -12.256, 0.0], [-0.16, -3.435, 36.322]], "species": ["P", "P", "Ni", "Ni", "Ni", "Ni", "Ni", "Ni", "Ni", "Ni", "Ni", "Ni", "P", "P", "Ni", "Ni", "Ni", "P", "P", "P", "P", "P", "O", "O", "O", "O", "Ga", "Ga", "Ga", "Ga", "O", "O", "O", "O", "Ga", "Ga", "Ga", "Ga", "O", "O", "O", "O", "O", "O", "O", "O", "Ga", "Ga", "Ga", "Ga", "O", "O", "O", "O", "Ga", "Ga", "Ga", "Ga", "O", "O", "O", "O", "O", "O", "O", "O", "Ga", "Ga", "Ga", "Ga", "O", "O", "O", "O", "Ga", "Ga", "Ga", "Ga", "O", "O", "O", "O", "O", "O", "O", "O", "Ga", "Ga", "Ga", "Ga", "O", "O", "O", "O", "Ga", "Ga", "Ga", "Ga", "O", "O", "O", "O", "O", "O", "O", "O", "Ga", "Ga", "Ga", "Ga", "O", "O", "O", "O", "Ga", "Ga", "Ga", "Ga", "O", "O", "O", "O", "O", "O", "O", "O", "Ga", "Ga", "Ga", "Ga", "O", "O", "O", "O", "Ga", "Ga", "Ga", "Ga", "O", "O", "O", "O", "O", "O", "O", "O", "Ga", "Ga", "Ga", "Ga", "O", "O", "O", "O", "Ga", "Ga", "Ga", "Ga", "O", "O", "O", "O", "O", "O", "O", "O", "Ga", "Ga", "Ga", "Ga", "O", "O", "O", "O", "Ga", "Ga", "Ga", "Ga", "O", "O", "O", "O", "Ni", "Ni", "P", "P", "P", "Ni", "P", "Ni", "Ni", "Ni", "P", "P", "Ni", "Ni", "Ni", "Ni", "Ni", "Ni", "Ni", "Ni", "Ni", "Ni", "P", "P", "P", "P", "Ni", "Ni", "P", "P", "Ni", "Ni", "Ni", "Ni", "Ni", "Ni", "Ni", "Ni", "Ni", "Ni", "P", "P", "P", "P", "Ni", "Ni", "P", "P", "Ni", "Ni", "Ni", "Ni", "Ni", "Ni", "Ni", "Ni", "Ni", "Ni", "P", "P", "P", "P", "Ni", "Ni"], "cartesian_positions_angstrom": [[-4.806, -6.738, -15.058], [-1.906, -0.627, -14.822], [-5.78, -0.404, -14.684], [-2.61, -6.526, -14.709], [-0.688, -2.798, -14.562], [-3.526, -8.953, -14.467], [-0.16, -5.307, -14.075], [-3.315, -11.439, -13.974], [-3.724, -1.618, -13.604], [-6.033, -7.845, -13.598], [-2.792, -4.033, -13.39], [-5.538, -10.391, -13.326], [-4.962, -3.669, -13.325], [-1.659, -10.06, -13.188], [-1.289, -12.234, -12.592], [-2.25, -8.082, -12.498], [-5.956, -1.968, -12.472], [-4.428, -8.665, -12.406], [-4.898, -0.056, -12.368], [-2.044, -2.221, -12.253], [-2.683, -5.891, -12.216], [-0.579, -6.382, -12.198], [-4.577, -12.059, -10.79], [-0.027, -6.088, -10.725], [-1.525, -12.048, -10.675], [-3.042, -5.869, -10.627], [-1.63, -8.86, -10.312], [-6.012, -2.714, -10.274], [-2.91, -2.786, -10.141], [-4.612, -8.928, -10.104], [-4.487, -3.759, -9.924], [-0.101, -9.842, -9.88], [-1.393, -3.823, -9.787], [-3.085, -9.892, -9.756], [-3.002, -11.789, -9.53], [-0.073, -11.763, -9.493], [-4.548, -5.599, -9.402], [-1.511, -5.646, -9.327], [-3.047, -1.428, -8.858], [-6.062, -1.43, -8.867], [-4.564, -7.519, -8.868], [-1.539, -7.545, -8.86], [-4.577, -11.628, -8.182], [-6.045, -5.502, -8.105], [-1.527, -11.643, -8.082], [-3.046, -5.492, -8.073], [-4.569, -1.276, -7.458], [-1.52, -1.268, -7.415], [-3.034, -7.436, -7.404], [0.004, -7.444, -7.408], [-4.562, -3.192, -7.148], [-6.064, -9.334, -7.132], [-1.528, -3.181, -7.111], [-3.045, -9.322, -7.087], [-4.552, -10.34, -6.804], [-1.518, -10.301, -6.787], [-0.004, -4.141, -6.778], [-3.047, -4.141, -6.758], [-4.556, -7.054, -6.279], [-3.055, -0.928, -6.281], [-1.51, -7.05, -6.28], [0.005, -0.926, -6.277], [-4.559, -10.786, -5.038], [-3.04, -4.658, -5.024], [-1.517, -10.777, -5.03], [-0.0, -4.651, -5.037], [-4.557, -7.505, -4.484], [-3.038, -1.377, -4.484], [-1.519, -7.505, -4.484], [0.0, -1.377, -4.484], [-4.557, -2.371, -4.196], [-3.038, -8.498, -4.196], [-1.519, -2.371, -4.196], [0.0, -8.498, -4.196], [-4.557, -4.28, -3.866], [-3.038, -10.408, -3.866], [-1.519, -4.28, -3.866], [0.0, -10.408, -3.866], [-4.557, -6.171, -3.178], [-3.038, -0.043, -3.178], [-1.519, -6.171, -3.178], [0.0, -0.043, -3.178], [-4.557, -10.242, -2.462], [-3.038, -4.115, -2.462], [-1.519, -10.242, -2.462], [0.0, -4.115, -2.462], [-4.557, -12.133, -1.775], [-3.038, -6.005, -1.775], [-1.519, -12.133, -1.775], [0.0, -6.005, -1.775], [-4.557, -1.787, -1.445], [-3.038, -7.915, -1.445], [-1.519, -1.787, -1.445], [0.0, -7.915, -1.445], [-4.557, -8.908, -1.156], [-3.038, -2.78, -1.156], [-1.519, -8.908, -1.156], [0.0, -2.78, -1.156], [-4.557, -5.652, -0.616], [-3.038, -11.78, -0.616], [-1.519, -5.652, -0.616], [0.0, -11.78, -0.616], [-4.557, -9.376, 0.616], [-3.038, -3.248, 0.616], [-1.519, -9.376, 0.616], [0.0, -3.248, 0.616], [-4.557, -6.119, 1.156], [-3.038, -12.247, 1.156], [-1.519, -6.119, 1.156], [0.0, -12.247, 1.156], [-4.557, -0.985, 1.445], [-3.038, -7.113, 1.445], [-1.519, -0.985, 1.445], [0.0, -7.113, 1.445], [-4.557, -2.894, 1.775], [-3.038, -9.022, 1.775], [-1.519, -2.894, 1.775], [0.0, -9.022, 1.775], [-4.557, -4.785, 2.462], [-3.038, -10.913, 2.462], [-1.519, -4.785, 2.462], [0.0, -10.913, 2.462], [-4.557, -8.857, 3.178], [-3.038, -2.729, 3.178], [-1.519, -8.857, 3.178], [0.0, -2.729, 3.178], [-4.557, -10.747, 3.866], [-3.038, -4.619, 3.866], [-1.519, -10.747, 3.866], [0.0, -4.619, 3.866], [-4.557, -0.401, 4.196], [-3.038, -6.529, 4.196], [-1.519, -0.401, 4.196], [0.0, -6.529, 4.196], [-4.557, -7.522, 4.484], [-3.038, -1.394, 4.484], [-1.519, -7.522, 4.484], [0.0, -1.394, 4.484], [-4.556, -4.257, 5.036], [-3.037, -10.371, 5.019], [-1.518, -4.249, 5.045], [-0.004, -10.364, 5.021], [-4.552, -7.953, 6.274], [-3.033, -1.876, 6.273], [-1.508, -7.936, 6.281], [-0.018, -1.882, 6.27], [-3.04, -10.897, 6.757], [-0.011, -10.869, 6.766], [-4.553, -4.723, 6.8], [-1.51, -4.685, 6.819], [-4.57, -11.871, 7.042], [-0.003, -5.685, 7.14], [-1.52, -11.859, 7.108], [-3.023, -5.681, 7.144], [-3.03, -7.577, 7.401], [0.008, -7.584, 7.422], [-4.564, -1.516, 7.402], [-1.526, -1.513, 7.448], [-2.991, -9.512, 8.018], [-0.01, -9.519, 8.067], [-4.569, -3.387, 8.11], [-1.526, -3.412, 8.22], [-4.565, -7.457, 8.835], [-0.016, -1.361, 8.838], [-3.016, -1.351, 8.852], [-1.52, -7.476, 8.9], [-4.495, -9.382, 9.294], [-1.541, -9.404, 9.444], [-3.13, -3.243, 9.529], [-6.046, -3.242, 9.557], [-4.438, -11.266, 9.644], [-1.428, -11.288, 9.856], [-0.014, -5.136, 9.91], [-3.128, -5.135, 9.929], [-5.951, 0.008, 10.086], [-1.567, -6.089, 10.161], [-2.958, -0.037, 10.2], [-4.605, -6.228, 10.338], [-6.002, -9.164, 10.581], [-3.072, -9.179, 10.628], [-4.589, -2.855, 10.702], [-1.581, -2.875, 10.843], [-3.551, -7.941, 12.007], [-3.87, -10.503, 12.127], [-5.555, -8.951, 12.119], [-5.123, -0.268, 12.268], [-1.945, -2.525, 12.392], [-5.744, -6.782, 12.54], [-1.918, -6.489, 12.503], [-2.936, -0.555, 12.5], [-4.403, -2.581, 12.623], [-1.39, -8.653, 13.144], [-4.941, -4.814, 13.211], [-2.08, -10.913, 13.336], [-2.721, -4.443, 13.345], [-5.972, -10.756, 13.456], [-0.679, -0.986, 13.589], [-3.773, -6.671, 14.069], [-0.428, -3.421, 14.007], [-3.445, -9.314, 14.319], [-0.9, -5.937, 14.53], [-3.71, -11.871, 14.623], [-2.864, -2.089, 14.715], [-5.823, -8.211, 14.967], [-5.067, -1.921, 14.833], [-2.001, -7.946, 15.205], [-2.016, -4.159, 15.434], [-5.062, -10.268, 15.49], [-4.383, -4.187, 15.435], [-1.357, -10.322, 15.545], [-2.043, -0.431, 15.936], [-5.02, -6.473, 15.974], [-5.907, -0.143, 15.951], [-2.797, -6.168, 16.263], [-0.93, -2.453, 16.484], [-3.969, -8.539, 16.666], [-0.392, -5.066, 16.898], [-3.409, -11.224, 16.947], [-4.017, -1.614, 17.005], [-0.955, -7.78, 17.189], [-2.82, -3.926, 17.537], [-5.864, -10.132, 17.583], [-5.012, -3.651, 17.701], [-1.987, -9.808, 17.8], [-2.039, -5.981, 18.299], [-5.078, -12.191, 18.128], [-4.413, -5.958, 18.238], [-1.338, -12.223, 18.148], [-1.974, -2.247, 18.623], [-5.033, -8.394, 18.659], [-5.857, -1.974, 18.805], [-2.826, -8.066, 18.875], [-1.044, -4.271, 19.378], [-3.907, -10.484, 19.284], [-0.382, -6.966, 19.482], [-3.422, -0.845, 19.458], [-4.019, -3.5, 19.837], [-0.877, -9.63, 19.856], [-2.95, -5.808, 20.392], [-5.859, -11.976, 20.253], [-5.136, -5.488, 20.441], [-1.989, -11.693, 20.464], [-2.029, -7.933, 20.945], [-5.023, -1.784, 20.895], [-4.418, -7.932, 20.864], [-1.325, -1.75, 20.919]]}, "structure_relaxed_in_r2scan": {"lattice_angstrom": [[-6.077, 0.0, 0.0], [0.0, -12.256, 0.0], [-0.185, -3.424, 36.304]], "species": ["P", "P", "Ni", "Ni", "Ni", "Ni", "Ni", "Ni", "Ni", "Ni", "Ni", "Ni", "P", "P", "Ni", "Ni", "Ni", "P", "P", "P", "P", "P", "O", "O", "O", "O", "Ga", "Ga", "Ga", "Ga", "O", "O", "O", "O", "Ga", "Ga", "Ga", "Ga", "O", "O", "O", "O", "O", "O", "O", "O", "Ga", "Ga", "Ga", "Ga", "O", "O", "O", "O", "Ga", "Ga", "Ga", "Ga", "O", "O", "O", "O", "O", "O", "O", "O", "Ga", "Ga", "Ga", "Ga", "O", "O", "O", "O", "Ga", "Ga", "Ga", "Ga", "O", "O", "O", "O", "O", "O", "O", "O", "Ga", "Ga", "Ga", "Ga", "O", "O", "O", "O", "Ga", "Ga", "Ga", "Ga", "O", "O", "O", "O", "O", "O", "O", "O", "Ga", "Ga", "Ga", "Ga", "O", "O", "O", "O", "Ga", "Ga", "Ga", "Ga", "O", "O", "O", "O", "O", "O", "O", "O", "Ga", "Ga", "Ga", "Ga", "O", "O", "O", "O", "Ga", "Ga", "Ga", "Ga", "O", "O", "O", "O", "O", "O", "O", "O", "Ga", "Ga", "Ga", "Ga", "O", "O", "O", "O", "Ga", "Ga", "Ga", "Ga", "O", "O", "O", "O", "O", "O", "O", "O", "Ga", "Ga", "Ga", "Ga", "O", "O", "O", "O", "Ga", "Ga", "Ga", "Ga", "O", "O", "O", "O", "Ni", "Ni", "P", "P", "P", "Ni", "P", "Ni", "Ni", "Ni", "P", "P", "Ni", "Ni", "Ni", "Ni", "Ni", "Ni", "Ni", "Ni", "Ni", "Ni", "P", "P", "P", "P", "Ni", "Ni", "P", "P", "Ni", "Ni", "Ni", "Ni", "Ni", "Ni", "Ni", "Ni", "Ni", "Ni", "P", "P", "P", "P", "Ni", "Ni", "P", "P", "Ni", "Ni", "Ni", "Ni", "Ni", "Ni", "Ni", "Ni", "Ni", "Ni", "P", "P", "P", "P", "Ni", "Ni"], "cartesian_positions_angstrom": [[-4.76, -6.755, -15.08], [-1.893, -0.581, -14.856], [-5.777, -0.4, -14.689], [-2.566, -6.529, -14.755], [-0.709, -2.783, -14.503], [-3.596, -8.877, -14.503], [-0.075, -5.322, -14.07], [-3.311, -11.41, -13.969], [-3.72, -1.602, -13.638], [-6.059, -7.848, -13.635], [-2.824, -4.019, -13.358], [-5.55, -10.405, -13.318], [-4.967, -3.667, -13.282], [-1.654, -10.042, -13.193], [-1.332, -12.247, -12.598], [-2.264, -8.07, -12.516], [-5.932, -1.954, -12.447], [-4.457, -8.663, -12.412], [-4.887, -0.036, -12.364], [-2.025, -2.223, -12.272], [-2.689, -5.882, -12.189], [-0.608, -6.361, -12.213], [-4.572, -12.034, -10.782], [-0.039, -6.078, -10.731], [-1.533, -12.045, -10.656], [-3.021, -5.883, -10.587], [-1.64, -8.852, -10.321], [-6.002, -2.713, -10.261], [-2.911, -2.769, -10.157], [-4.631, -8.92, -10.109], [-4.477, -3.757, -9.872], [-0.114, -9.836, -9.838], [-1.399, -3.797, -9.74], [-3.099, -9.871, -9.743], [-3.005, -11.767, -9.53], [-0.078, -11.756, -9.5], [-4.544, -5.599, -9.41], [-1.502, -5.629, -9.328], [-3.049, -1.418, -8.837], [-6.065, -1.417, -8.832], [-4.567, -7.513, -8.848], [-1.533, -7.537, -8.828], [-4.576, -11.617, -8.168], [-6.04, -5.492, -8.094], [-1.531, -11.631, -8.068], [-3.043, -5.489, -8.052], [-4.569, -1.259, -7.461], [-1.52, -1.254, -7.426], [-3.031, -7.421, -7.411], [0.003, -7.433, -7.419], [-4.562, -3.171, -7.1], [-6.062, -9.319, -7.089], [-1.528, -3.163, -7.065], [-3.042, -9.305, -7.055], [-4.549, -10.327, -6.808], [-1.516, -10.289, -6.79], [-0.004, -4.132, -6.782], [-3.048, -4.132, -6.762], [-4.557, -7.053, -6.266], [-3.055, -0.918, -6.267], [-1.507, -7.044, -6.262], [0.004, -0.913, -6.26], [-4.557, -10.77, -5.029], [-3.04, -4.644, -5.014], [-1.518, -10.76, -5.02], [-0.0, -4.639, -5.026], [-4.557, -7.505, -4.484], [-3.038, -1.377, -4.484], [-1.519, -7.505, -4.484], [0.0, -1.377, -4.484], [-4.557, -2.371, -4.196], [-3.038, -8.498, -4.196], [-1.519, -2.371, -4.196], [0.0, -8.498, -4.196], [-4.557, -4.28, -3.866], [-3.038, -10.408, -3.866], [-1.519, -4.28, -3.866], [0.0, -10.408, -3.866], [-4.557, -6.171, -3.178], [-3.038, -0.043, -3.178], [-1.519, -6.171, -3.178], [0.0, -0.043, -3.178], [-4.557, -10.242, -2.462], [-3.038, -4.115, -2.462], [-1.519, -10.242, -2.462], [0.0, -4.115, -2.462], [-4.557, -12.133, -1.775], [-3.038, -6.005, -1.775], [-1.519, -12.133, -1.775], [0.0, -6.005, -1.775], [-4.557, -1.787, -1.445], [-3.038, -7.915, -1.445], [-1.519, -1.787, -1.445], [0.0, -7.915, -1.445], [-4.557, -8.908, -1.156], [-3.038, -2.78, -1.156], [-1.519, -8.908, -1.156], [0.0, -2.78, -1.156], [-4.557, -5.652, -0.616], [-3.038, -11.78, -0.616], [-1.519, -5.652, -0.616], [0.0, -11.78, -0.616], [-4.557, -9.376, 0.616], [-3.038, -3.248, 0.616], [-1.519, -9.376, 0.616], [0.0, -3.248, 0.616], [-4.557, -6.119, 1.156], [-3.038, -12.247, 1.156], [-1.519, -6.119, 1.156], [0.0, -12.247, 1.156], [-4.557, -0.985, 1.445], [-3.038, -7.113, 1.445], [-1.519, -0.985, 1.445], [0.0, -7.113, 1.445], [-4.557, -2.894, 1.775], [-3.038, -9.022, 1.775], [-1.519, -2.894, 1.775], [0.0, -9.022, 1.775], [-4.557, -4.785, 2.462], [-3.038, -10.913, 2.462], [-1.519, -4.785, 2.462], [0.0, -10.913, 2.462], [-4.557, -8.857, 3.178], [-3.038, -2.729, 3.178], [-1.519, -8.857, 3.178], [0.0, -2.729, 3.178], [-4.557, -10.747, 3.866], [-3.038, -4.619, 3.866], [-1.519, -10.747, 3.866], [0.0, -4.619, 3.866], [-4.557, -0.401, 4.196], [-3.038, -6.529, 4.196], [-1.519, -0.401, 4.196], [0.0, -6.529, 4.196], [-4.557, -7.522, 4.484], [-3.038, -1.394, 4.484], [-1.519, -7.522, 4.484], [0.0, -1.394, 4.484], [-4.557, -4.274, 5.023], [-3.037, -10.387, 5.008], [-1.518, -4.265, 5.032], [-0.005, -10.38, 5.01], [-4.553, -7.96, 6.257], [-3.034, -1.889, 6.259], [-1.508, -7.938, 6.269], [-0.02, -1.893, 6.256], [-3.044, -10.912, 6.759], [-0.015, -10.886, 6.767], [-4.554, -4.733, 6.802], [-1.511, -4.696, 6.821], [-4.574, -11.892, 6.997], [-0.003, -5.701, 7.106], [-1.524, -11.882, 7.065], [-3.024, -5.697, 7.101], [-3.033, -7.59, 7.41], [0.008, -7.597, 7.428], [-4.565, -1.533, 7.415], [-1.528, -1.532, 7.457], [-2.991, -9.524, 8.002], [-0.013, -9.527, 8.046], [-4.572, -3.401, 8.098], [-1.529, -3.428, 8.211], [-4.563, -7.474, 8.805], [-0.019, -1.37, 8.822], [-3.022, -1.361, 8.829], [-1.529, -7.481, 8.885], [-4.497, -9.406, 9.286], [-1.54, -9.411, 9.448], [-3.142, -3.249, 9.538], [-6.056, -3.264, 9.565], [-4.448, -11.289, 9.582], [-1.422, -11.295, 9.802], [-0.019, -5.161, 9.903], [-3.145, -5.146, 9.884], [-5.95, -0.002, 10.089], [-1.587, -6.088, 10.174], [-2.96, -0.028, 10.196], [-4.606, -6.253, 10.353], [-5.998, -9.156, 10.562], [-3.077, -9.196, 10.604], [-4.604, -2.865, 10.686], [-1.593, -2.904, 10.835], [-3.552, -7.939, 11.979], [-3.854, -10.482, 12.167], [-5.538, -8.944, 12.103], [-5.109, -0.261, 12.259], [-1.962, -2.535, 12.389], [-5.724, -6.801, 12.584], [-1.911, -6.469, 12.517], [-2.921, -0.555, 12.488], [-4.435, -2.563, 12.631], [-1.361, -8.649, 13.157], [-4.969, -4.808, 13.259], [-2.041, -10.917, 13.319], [-2.759, -4.432, 13.388], [-5.955, -10.736, 13.412], [-0.693, -0.938, 13.602], [-3.717, -6.721, 14.076], [-0.443, -3.358, 14.001], [-3.406, -9.297, 14.34], [-0.848, -5.866, 14.522], [-3.738, -11.849, 14.57], [-2.859, -2.051, 14.728], [-5.804, -8.154, 14.988], [-5.061, -1.894, 14.841], [-1.964, -7.911, 15.212], [-2.005, -4.13, 15.442], [-5.052, -10.219, 15.467], [-4.386, -4.147, 15.465], [-1.303, -10.266, 15.532], [-2.032, -0.37, 15.872], [-4.986, -6.437, 15.995], [-5.882, -0.099, 15.964], [-2.775, -6.143, 16.274], [-0.928, -2.406, 16.478], [-3.904, -8.514, 16.673], [-0.392, -5.042, 16.891], [-3.413, -11.157, 16.878], [-3.983, -1.575, 17.009], [-0.932, -7.763, 17.217], [-2.811, -3.919, 17.54], [-5.831, -10.103, 17.578], [-5.024, -3.632, 17.71], [-1.971, -9.788, 17.794], [-2.006, -5.966, 18.298], [-5.038, -12.155, 18.102], [-4.425, -5.9, 18.274], [-1.344, -12.191, 18.1], [-1.979, -2.206, 18.587], [-5.023, -8.338, 18.65], [-5.849, -1.918, 18.782], [-2.796, -8.035, 18.895], [-0.986, -4.254, 19.326], [-3.868, -10.456, 19.248], [-0.393, -6.961, 19.535], [-3.426, -0.832, 19.456], [-4.032, -3.482, 19.842], [-0.823, -9.588, 19.848], [-2.906, -5.782, 20.36], [-5.854, -11.959, 20.184], [-5.116, -5.5, 20.5], [-1.972, -11.672, 20.438], [-2.017, -7.927, 20.979], [-5.049, -1.761, 20.883], [-4.403, -7.9, 20.848], [-1.351, -1.73, 20.877]]}}, {"contact_face": "(10-11)", "contact_strains_percent": [4.6, 1.4], "area_angstrom2": 74.5, "formula": "Ga64Ni54O96P30", "electron_barrier_eV": 1.03, "hole_barrier_eV": 3.16, "interface_energy_J_per_m2": 1.42, "k_mesh": [4, 2, 1], "largest_force_eV_per_angstrom": 0.117, "relaxation_settled": true, "thickest_mixed_layer_angstrom": 0.0, "contact_atoms": 84, "contact_atoms_over_3.6_angstrom_from_the_semiconductors": 55, "structure_from_the_learned_potential": {"lattice_angstrom": [[-6.077, 0.0, 0.0], [0.0, -12.256, 0.0], [2.109, -3.529, 36.13]], "species": ["P", "P", "Ni", "Ni", "Ni", "Ni", "Ni", "Ni", "Ni", "Ni", "Ni", "Ni", "P", "P", "Ni", "Ni", "P", "P", "Ni", "P", "P", "Ni", "O", "O", "O", "O", "Ga", "Ga", "Ga", "Ga", "O", "O", "O", "O", "Ga", "Ga", "Ga", "Ga", "O", "O", "O", "O", "O", "O", "O", "O", "Ga", "Ga", "Ga", "Ga", "O", "O", "O", "O", "Ga", "Ga", "Ga", "Ga", "O", "O", "O", "O", "O", "O", "O", "O", "Ga", "Ga", "Ga", "Ga", "O", "O", "O", "O", "Ga", "Ga", "Ga", "Ga", "O", "O", "O", "O", "O", "O", "O", "O", "Ga", "Ga", "Ga", "Ga", "O", "O", "O", "O", "Ga", "Ga", "Ga", "Ga", "O", "O", "O", "O", "O", "O", "O", "O", "Ga", "Ga", "Ga", "Ga", "O", "O", "O", "O", "Ga", "Ga", "Ga", "Ga", "O", "O", "O", "O", "O", "O", "O", "O", "Ga", "Ga", "Ga", "Ga", "O", "O", "O", "O", "Ga", "Ga", "Ga", "Ga", "O", "O", "O", "O", "O", "O", "O", "O", "Ga", "Ga", "Ga", "Ga", "O", "O", "O", "O", "Ga", "Ga", "Ga", "Ga", "O", "O", "O", "O", "O", "O", "O", "O", "Ga", "Ga", "Ga", "Ga", "O", "O", "O", "O", "Ga", "Ga", "Ga", "Ga", "O", "O", "O", "O", "P", "P", "Ni", "Ni", "P", "P", "Ni", "Ni", "P", "P", "Ni", "Ni", "Ni", "Ni", "Ni", "Ni", "Ni", "Ni", "Ni", "Ni", "P", "P", "P", "P", "Ni", "Ni", "P", "P", "Ni", "Ni", "Ni", "Ni", "Ni", "Ni", "Ni", "Ni", "Ni", "Ni", "P", "P", "P", "P", "Ni", "Ni", "P", "P", "Ni", "Ni", "Ni", "Ni", "Ni", "Ni", "Ni", "Ni", "Ni", "Ni", "P", "P", "P", "P", "Ni", "Ni"], "cartesian_positions_angstrom": [[-2.0, -7.688, -14.907], [-5.156, -1.538, -14.812], [-4.201, -8.028, -14.724], [-1.342, -1.758, -14.642], [-0.429, -11.57, -14.5], [-3.381, -5.581, -14.181], [-3.704, -3.016, -13.959], [-0.479, -8.988, -13.918], [-5.92, -6.269, -13.893], [-3.433, -0.566, -13.563], [-4.291, -10.427, -13.378], [-1.412, -4.257, -13.252], [-2.059, -10.575, -13.208], [-5.248, -4.351, -13.144], [-2.606, -8.332, -12.738], [-5.932, -2.216, -12.63], [-4.828, -8.388, -12.536], [-2.183, -2.184, -12.429], [-1.209, -0.124, -12.357], [-2.356, -6.146, -12.26], [-5.066, -0.036, -12.226], [-0.509, -7.318, -11.833], [-2.942, -5.848, -10.796], [-4.648, -12.125, -10.69], [-6.057, -5.991, -10.601], [-1.553, -12.172, -10.532], [-5.979, -2.726, -10.288], [-1.599, -8.84, -10.296], [-2.903, -2.74, -10.182], [-4.666, -8.901, -10.149], [-4.446, -3.734, -9.932], [-3.112, -9.881, -9.939], [-0.102, -9.909, -9.906], [-1.398, -3.743, -9.808], [-4.558, -5.624, -9.508], [-3.035, -11.765, -9.458], [-1.43, -5.624, -9.41], [-0.089, -11.786, -9.394], [-4.53, -7.547, -8.878], [-6.046, -1.457, -8.843], [-3.061, -1.432, -8.839], [-1.554, -7.564, -8.846], [-3.032, -5.492, -8.171], [-4.568, -11.616, -8.148], [-6.04, -5.505, -8.054], [-1.543, -11.636, -8.036], [-3.028, -7.426, -7.45], [-4.568, -1.311, -7.44], [-6.071, -7.407, -7.409], [-1.531, -1.298, -7.404], [-6.063, -9.316, -7.134], [-3.04, -9.328, -7.134], [-4.558, -3.209, -7.121], [-1.534, -3.197, -7.091], [-3.048, -4.194, -6.797], [-4.552, -10.311, -6.791], [-0.006, -4.157, -6.766], [-1.513, -10.273, -6.768], [-4.539, -7.061, -6.282], [-3.059, -0.925, -6.273], [-1.521, -7.053, -6.275], [0.0, -0.929, -6.275], [-4.558, -10.779, -5.034], [-3.04, -4.662, -5.034], [-1.517, -10.772, -5.022], [-0.001, -4.657, -5.019], [-4.557, -7.505, -4.484], [-3.038, -1.377, -4.484], [-1.519, -7.505, -4.484], [0.0, -1.377, -4.484], [-4.557, -2.371, -4.196], [-3.038, -8.498, -4.196], [-1.519, -2.371, -4.196], [0.0, -8.498, -4.196], [-4.557, -4.28, -3.866], [-3.038, -10.408, -3.866], [-1.519, -4.28, -3.866], [0.0, -10.408, -3.866], [-4.557, -6.171, -3.178], [-3.038, -0.043, -3.178], [-1.519, -6.171, -3.178], [0.0, -0.043, -3.178], [-4.557, -10.242, -2.462], [-3.038, -4.115, -2.462], [-1.519, -10.242, -2.462], [0.0, -4.115, -2.462], [-4.557, -12.133, -1.775], [-3.038, -6.005, -1.775], [-1.519, -12.133, -1.775], [0.0, -6.005, -1.775], [-4.557, -1.787, -1.445], [-3.038, -7.915, -1.445], [-1.519, -1.787, -1.445], [0.0, -7.915, -1.445], [-4.557, -8.908, -1.156], [-3.038, -2.78, -1.156], [-1.519, -8.908, -1.156], [0.0, -2.78, -1.156], [-4.557, -5.652, -0.616], [-3.038, -11.78, -0.616], [-1.519, -5.652, -0.616], [0.0, -11.78, -0.616], [-4.557, -9.376, 0.616], [-3.038, -3.248, 0.616], [-1.519, -9.376, 0.616], [0.0, -3.248, 0.616], [-4.557, -6.119, 1.156], [-3.038, -12.247, 1.156], [-1.519, -6.119, 1.156], [0.0, -12.247, 1.156], [-4.557, -0.985, 1.445], [-3.038, -7.113, 1.445], [-1.519, -0.985, 1.445], [0.0, -7.113, 1.445], [-4.557, -2.894, 1.775], [-3.038, -9.022, 1.775], [-1.519, -2.894, 1.775], [0.0, -9.022, 1.775], [-4.557, -4.785, 2.462], [-3.038, -10.913, 2.462], [-1.519, -4.785, 2.462], [0.0, -10.913, 2.462], [-4.557, -8.857, 3.178], [-3.038, -2.729, 3.178], [-1.519, -8.857, 3.178], [0.0, -2.729, 3.178], [-4.557, -10.747, 3.866], [-3.038, -4.619, 3.866], [-1.519, -10.747, 3.866], [0.0, -4.619, 3.866], [-4.557, -0.401, 4.196], [-3.038, -6.529, 4.196], [-1.519, -0.401, 4.196], [0.0, -6.529, 4.196], [-4.557, -7.522, 4.484], [-3.038, -1.394, 4.484], [-1.519, -7.522, 4.484], [0.0, -1.394, 4.484], [-4.557, -4.242, 5.012], [-3.039, -10.371, 5.021], [-1.519, -4.246, 5.039], [0.001, -10.368, 5.035], [-4.564, -7.966, 6.29], [-3.025, -1.829, 6.275], [-1.504, -7.985, 6.279], [-0.016, -1.826, 6.278], [-4.555, -4.767, 6.745], [-3.043, -10.864, 6.768], [-1.52, -4.731, 6.794], [-6.074, -10.826, 6.796], [-3.034, -5.723, 7.097], [-4.567, -11.823, 7.111], [-0.003, -5.705, 7.126], [-1.514, -11.8, 7.137], [-4.559, -1.462, 7.399], [-1.53, -1.442, 7.44], [-3.025, -7.623, 7.426], [-6.074, -7.609, 7.461], [-4.56, -3.394, 8.002], [-3.036, -9.532, 8.072], [-1.51, -3.402, 8.144], [-6.066, -9.541, 8.174], [-3.063, -1.308, 8.836], [-0.053, -1.352, 8.839], [-1.473, -7.473, 8.857], [-4.549, -7.476, 8.893], [-6.049, -3.295, 9.364], [-3.12, -3.244, 9.386], [-1.549, -9.442, 9.436], [-4.486, -9.398, 9.507], [-2.912, -5.123, 9.794], [-5.971, -5.162, 9.882], [-4.583, -11.287, 9.909], [-1.535, -11.331, 9.983], [-0.009, -0.076, 10.213], [-1.417, -6.166, 10.23], [-4.404, -6.13, 10.221], [-3.084, -0.07, 10.323], [-4.643, -2.921, 10.505], [-2.978, -9.04, 10.59], [-6.074, -9.121, 10.74], [-1.79, -2.809, 10.765], [-2.446, -2.608, 12.204], [-0.281, -8.649, 12.236], [-4.703, -2.885, 12.368], [-2.487, -8.719, 12.393], [-3.403, -6.656, 12.428], [-5.743, -0.782, 12.497], [-1.095, -6.578, 12.536], [-3.455, -0.647, 12.642], [-0.115, -4.498, 13.092], [-2.953, -10.71, 13.169], [-2.398, -4.574, 13.328], [-5.144, -10.928, 13.313], [-4.702, -8.307, 13.557], [-0.848, -2.417, 13.68], [-1.392, -12.141, 13.952], [-4.718, -5.819, 14.049], [-1.159, -9.554, 14.273], [-4.271, -3.311, 14.644], [-2.372, -7.17, 14.645], [-5.096, -0.912, 14.718], [-2.884, -1.254, 14.885], [-0.118, -7.319, 14.919], [-3.077, -5.05, 15.398], [-5.997, -11.148, 15.318], [-0.712, -5.128, 15.352], [-3.563, -11.14, 15.375], [-3.046, -8.87, 15.789], [-5.966, -2.628, 15.912], [-5.263, -9.095, 15.974], [-2.066, -3.004, 15.952], [-4.154, -6.77, 16.473], [-0.997, -0.626, 16.437], [-4.65, -4.136, 16.908], [-1.564, -10.225, 16.747], [-1.125, -7.594, 16.981], [-3.954, -1.46, 16.917], [-2.235, -5.24, 17.443], [-5.186, -11.322, 17.411], [-6.126, -5.558, 17.63], [-2.984, -11.652, 17.608], [-2.936, -3.178, 18.083], [-6.038, -9.274, 18.073], [-0.64, -3.251, 18.117], [-3.656, -9.188, 18.049], [-3.068, -6.936, 18.554], [-6.031, -0.764, 18.503], [-5.285, -7.227, 18.747], [-2.145, -1.101, 18.713], [-4.025, -4.889, 19.26], [-1.017, -10.996, 19.164], [-4.614, -2.236, 19.248], [-1.591, -8.318, 19.438], [-1.102, -5.681, 19.733], [-4.074, -11.792, 19.678], [-2.185, -3.302, 20.238], [-5.231, -9.432, 20.165], [-6.054, -3.621, 20.291], [-2.938, -9.827, 20.253], [-3.05, -1.275, 20.748], [-6.095, -7.409, 20.834], [-0.51, -1.304, 20.74], [-3.725, -7.275, 20.806]]}, "structure_relaxed_in_r2scan": {"lattice_angstrom": [[-6.077, 0.0, 0.0], [0.0, -12.256, 0.0], [2.086, -3.49, 36.164]], "species": ["P", "P", "Ni", "Ni", "Ni", "Ni", "Ni", "Ni", "Ni", "Ni", "Ni", "Ni", "P", "P", "Ni", "Ni", "P", "P", "Ni", "P", "P", "Ni", "O", "O", "O", "O", "Ga", "Ga", "Ga", "Ga", "O", "O", "O", "O", "Ga", "Ga", "Ga", "Ga", "O", "O", "O", "O", "O", "O", "O", "O", "Ga", "Ga", "Ga", "Ga", "O", "O", "O", "O", "Ga", "Ga", "Ga", "Ga", "O", "O", "O", "O", "O", "O", "O", "O", "Ga", "Ga", "Ga", "Ga", "O", "O", "O", "O", "Ga", "Ga", "Ga", "Ga", "O", "O", "O", "O", "O", "O", "O", "O", "Ga", "Ga", "Ga", "Ga", "O", "O", "O", "O", "Ga", "Ga", "Ga", "Ga", "O", "O", "O", "O", "O", "O", "O", "O", "Ga", "Ga", "Ga", "Ga", "O", "O", "O", "O", "Ga", "Ga", "Ga", "Ga", "O", "O", "O", "O", "O", "O", "O", "O", "Ga", "Ga", "Ga", "Ga", "O", "O", "O", "O", "Ga", "Ga", "Ga", "Ga", "O", "O", "O", "O", "O", "O", "O", "O", "Ga", "Ga", "Ga", "Ga", "O", "O", "O", "O", "Ga", "Ga", "Ga", "Ga", "O", "O", "O", "O", "O", "O", "O", "O", "Ga", "Ga", "Ga", "Ga", "O", "O", "O", "O", "Ga", "Ga", "Ga", "Ga", "O", "O", "O", "O", "P", "P", "Ni", "Ni", "P", "P", "Ni", "Ni", "P", "P", "Ni", "Ni", "Ni", "Ni", "Ni", "Ni", "Ni", "Ni", "Ni", "Ni", "P", "P", "P", "P", "Ni", "Ni", "P", "P", "Ni", "Ni", "Ni", "Ni", "Ni", "Ni", "Ni", "Ni", "Ni", "Ni", "P", "P", "P", "P", "Ni", "Ni", "P", "P", "Ni", "Ni", "Ni", "Ni", "Ni", "Ni", "Ni", "Ni", "Ni", "Ni", "P", "P", "P", "P", "Ni", "Ni"], "cartesian_positions_angstrom": [[-1.937, -7.667, -14.906], [-5.135, -1.523, -14.85], [-4.138, -8.015, -14.742], [-1.311, -1.744, -14.648], [-0.309, -11.606, -14.456], [-3.424, -5.536, -14.154], [-3.716, -2.978, -13.961], [-0.462, -9.016, -13.926], [-5.972, -6.368, -13.924], [-3.382, -0.536, -13.581], [-4.236, -10.425, -13.357], [-1.404, -4.278, -13.286], [-2.027, -10.589, -13.204], [-5.26, -4.379, -13.231], [-2.618, -8.399, -12.68], [-5.933, -2.252, -12.614], [-4.83, -8.373, -12.546], [-2.196, -2.183, -12.431], [-1.179, -0.143, -12.365], [-2.371, -6.209, -12.252], [-5.054, -0.073, -12.233], [-0.521, -7.336, -11.813], [-2.936, -5.83, -10.786], [-4.651, -12.109, -10.685], [-6.068, -5.989, -10.581], [-1.552, -12.15, -10.528], [-5.986, -2.73, -10.276], [-1.604, -8.839, -10.286], [-2.914, -2.735, -10.195], [-4.674, -8.889, -10.167], [-4.452, -3.732, -9.898], [-3.121, -9.865, -9.878], [-0.103, -9.896, -9.849], [-1.41, -3.725, -9.769], [-4.559, -5.621, -9.52], [-3.038, -11.753, -9.472], [-1.434, -5.609, -9.408], [-0.093, -11.771, -9.4], [-4.532, -7.538, -8.862], [-6.057, -1.445, -8.82], [-3.064, -1.424, -8.826], [-1.55, -7.553, -8.807], [-3.035, -5.483, -8.154], [-4.571, -11.612, -8.132], [-6.044, -5.492, -8.043], [-1.548, -11.627, -8.025], [-3.029, -7.409, -7.453], [-4.567, -1.292, -7.447], [-6.076, -7.392, -7.422], [-1.532, -1.284, -7.418], [-6.064, -9.298, -7.088], [-3.041, -9.308, -7.084], [-4.56, -3.188, -7.083], [-1.536, -3.179, -7.054], [-3.05, -4.181, -6.802], [-4.552, -10.299, -6.797], [-0.007, -4.145, -6.77], [-1.514, -10.265, -6.772], [-4.542, -7.053, -6.269], [-3.058, -0.921, -6.26], [-1.522, -7.039, -6.257], [-0.002, -0.924, -6.261], [-4.558, -10.764, -5.023], [-3.041, -4.643, -5.024], [-1.517, -10.757, -5.011], [-0.001, -4.638, -5.008], [-4.557, -7.505, -4.484], [-3.038, -1.377, -4.484], [-1.519, -7.505, -4.484], [0.0, -1.377, -4.484], [-4.557, -2.371, -4.196], [-3.038, -8.498, -4.196], [-1.519, -2.371, -4.196], [0.0, -8.498, -4.196], [-4.557, -4.28, -3.866], [-3.038, -10.408, -3.866], [-1.519, -4.28, -3.866], [0.0, -10.408, -3.866], [-4.557, -6.171, -3.178], [-3.038, -0.043, -3.178], [-1.519, -6.171, -3.178], [0.0, -0.043, -3.178], [-4.557, -10.242, -2.462], [-3.038, -4.115, -2.462], [-1.519, -10.242, -2.462], [0.0, -4.115, -2.462], [-4.557, -12.133, -1.775], [-3.038, -6.005, -1.775], [-1.519, -12.133, -1.775], [0.0, -6.005, -1.775], [-4.557, -1.787, -1.445], [-3.038, -7.915, -1.445], [-1.519, -1.787, -1.445], [0.0, -7.915, -1.445], [-4.557, -8.908, -1.156], [-3.038, -2.78, -1.156], [-1.519, -8.908, -1.156], [0.0, -2.78, -1.156], [-4.557, -5.652, -0.616], [-3.038, -11.78, -0.616], [-1.519, -5.652, -0.616], [0.0, -11.78, -0.616], [-4.557, -9.376, 0.616], [-3.038, -3.248, 0.616], [-1.519, -9.376, 0.616], [0.0, -3.248, 0.616], [-4.557, -6.119, 1.156], [-3.038, -12.247, 1.156], [-1.519, -6.119, 1.156], [0.0, -12.247, 1.156], [-4.557, -0.985, 1.445], [-3.038, -7.113, 1.445], [-1.519, -0.985, 1.445], [0.0, -7.113, 1.445], [-4.557, -2.894, 1.775], [-3.038, -9.022, 1.775], [-1.519, -2.894, 1.775], [0.0, -9.022, 1.775], [-4.557, -4.785, 2.462], [-3.038, -10.913, 2.462], [-1.519, -4.785, 2.462], [0.0, -10.913, 2.462], [-4.557, -8.857, 3.178], [-3.038, -2.729, 3.178], [-1.519, -8.857, 3.178], [0.0, -2.729, 3.178], [-4.557, -10.747, 3.866], [-3.038, -4.619, 3.866], [-1.519, -10.747, 3.866], [0.0, -4.619, 3.866], [-4.557, -0.401, 4.196], [-3.038, -6.529, 4.196], [-1.519, -0.401, 4.196], [0.0, -6.529, 4.196], [-4.557, -7.522, 4.484], [-3.038, -1.394, 4.484], [-1.519, -7.522, 4.484], [0.0, -1.394, 4.484], [-4.558, -4.261, 5.002], [-3.041, -10.388, 5.009], [-1.52, -4.262, 5.027], [-0.0, -10.384, 5.023], [-4.563, -7.975, 6.274], [-3.033, -1.84, 6.26], [-1.508, -7.994, 6.263], [-0.02, -1.836, 6.263], [-4.561, -4.777, 6.75], [-3.05, -10.874, 6.77], [-1.525, -4.742, 6.797], [-6.081, -10.839, 6.8], [-3.038, -5.739, 7.06], [-4.573, -11.841, 7.068], [-0.009, -5.726, 7.078], [-1.521, -11.821, 7.092], [-4.566, -1.476, 7.41], [-1.539, -1.458, 7.447], [-3.028, -7.636, 7.439], [-6.073, -7.627, 7.466], [-4.569, -3.403, 7.99], [-3.041, -9.544, 8.06], [-1.522, -3.414, 8.131], [-6.073, -9.55, 8.156], [-3.069, -1.322, 8.813], [-0.057, -1.361, 8.817], [-1.487, -7.48, 8.826], [-4.558, -7.488, 8.872], [-6.064, -3.301, 9.37], [-3.138, -3.26, 9.391], [-1.55, -9.455, 9.438], [-4.487, -9.41, 9.517], [-2.949, -5.144, 9.759], [-5.984, -5.167, 9.824], [-4.592, -11.304, 9.86], [-1.536, -11.341, 9.929], [-0.016, -0.085, 10.217], [-1.433, -6.154, 10.2], [-4.435, -6.146, 10.244], [-3.086, -0.066, 10.328], [-4.655, -2.93, 10.496], [-2.978, -9.051, 10.581], [-6.079, -9.134, 10.73], [-1.808, -2.836, 10.761], [-2.461, -2.604, 12.209], [-0.298, -8.574, 12.204], [-4.71, -2.867, 12.367], [-2.486, -8.737, 12.41], [-3.449, -6.693, 12.45], [-5.772, -0.778, 12.494], [-1.126, -6.543, 12.491], [-3.452, -0.644, 12.631], [-0.097, -4.52, 13.096], [-2.908, -10.742, 13.177], [-2.379, -4.576, 13.341], [-5.077, -10.99, 13.346], [-4.712, -8.341, 13.561], [-0.859, -2.434, 13.682], [-1.361, -12.16, 13.971], [-4.737, -5.873, 14.088], [-1.057, -9.523, 14.218], [-4.33, -3.405, 14.603], [-2.338, -7.198, 14.608], [-5.073, -0.971, 14.715], [-2.869, -1.247, 14.927], [-0.105, -7.354, 14.972], [-3.07, -5.073, 15.401], [-5.947, -11.174, 15.32], [-0.737, -5.148, 15.367], [-3.495, -11.201, 15.408], [-3.013, -8.878, 15.808], [-5.969, -2.652, 15.91], [-5.239, -9.116, 15.992], [-2.103, -3.006, 15.994], [-4.065, -6.826, 16.494], [-0.976, -0.64, 16.454], [-4.625, -4.145, 16.894], [-1.504, -10.235, 16.725], [-1.149, -7.601, 17.008], [-3.977, -1.434, 16.975], [-2.236, -5.204, 17.463], [-5.163, -11.296, 17.417], [-6.122, -5.527, 17.652], [-2.946, -11.61, 17.645], [-2.947, -3.148, 18.106], [-6.022, -9.262, 18.084], [-0.62, -3.212, 18.138], [-3.604, -9.171, 18.059], [-3.045, -6.923, 18.57], [-5.99, -0.767, 18.505], [-5.287, -7.214, 18.75], [-2.129, -1.086, 18.736], [-4.051, -4.859, 19.249], [-0.938, -11.021, 19.172], [-4.567, -2.184, 19.34], [-1.565, -8.297, 19.469], [-1.102, -5.641, 19.752], [-4.06, -11.748, 19.714], [-2.171, -3.265, 20.239], [-5.235, -9.366, 20.167], [-6.033, -3.571, 20.323], [-2.938, -9.782, 20.287], [-2.991, -1.22, 20.792], [-6.112, -7.354, 20.851], [-0.47, -1.264, 20.774], [-3.74, -7.199, 20.8]]}}, {"contact_face": "(10-10)", "contact_strains_percent": [1.7, -5.9], "area_angstrom2": 74.5, "formula": "Ga64Ni62O96P32", "electron_barrier_eV": 0.84, "hole_barrier_eV": 3.34, "interface_energy_J_per_m2": 1.59, "k_mesh": [4, 2, 1], "largest_force_eV_per_angstrom": 0.097, "relaxation_settled": true, "thickest_mixed_layer_angstrom": 0.0, "contact_atoms": 94, "contact_atoms_over_3.6_angstrom_from_the_semiconductors": 64, "structure_from_the_learned_potential": {"lattice_angstrom": [[-1.519, 6.128, 0.0], [-12.153, 0.0, 0.0], [-4.049, -1.954, 36.744]], "species": ["Ni", "Ni", "Ni", "Ni", "Ni", "Ni", "Ni", "Ni", "P", "P", "P", "P", "Ni", "Ni", "Ni", "Ni", "Ni", "Ni", "Ni", "P", "Ni", "Ni", "P", "Ni", "P", "Ni", "P", "O", "O", "O", "O", "Ga", "Ga", "Ga", "Ga", "O", "O", "O", "O", "Ga", "Ga", "Ga", "Ga", "O", "O", "O", "O", "O", "O", "O", "O", "Ga", "Ga", "Ga", "Ga", "O", "O", "O", "O", "Ga", "Ga", "Ga", "Ga", "O", "O", "O", "O", "O", "O", "O", "O", "Ga", "Ga", "Ga", "Ga", "O", "O", "O", "O", "Ga", "Ga", "Ga", "Ga", "O", "O", "O", "O", "O", "O", "O", "O", "Ga", "Ga", "Ga", "Ga", "O", "O", "O", "O", "Ga", "Ga", "Ga", "Ga", "O", "O", "O", "O", "O", "O", "O", "O", "Ga", "Ga", "Ga", "Ga", "O", "O", "O", "O", "Ga", "Ga", "Ga", "Ga", "O", "O", "O", "O", "O", "O", "O", "O", "Ga", "Ga", "Ga", "Ga", "O", "O", "O", "O", "Ga", "Ga", "Ga", "Ga", "O", "O", "O", "O", "O", "O", "O", "O", "Ga", "Ga", "Ga", "Ga", "O", "O", "O", "O", "Ga", "Ga", "Ga", "Ga", "O", "O", "O", "O", "O", "O", "O", "O", "Ga", "Ga", "Ga", "Ga", "O", "O", "O", "O", "Ga", "Ga", "Ga", "Ga", "O", "O", "O", "O", "Ni", "P", "Ni", "P", "Ni", "P", "Ni", "Ni", "P", "Ni", "Ni", "Ni", "P", "P", "Ni", "Ni", "Ni", "P", "Ni", "P", "Ni", "Ni", "Ni", "Ni", "Ni", "Ni", "Ni", "P", "P", "P", "P", "Ni", "Ni", "Ni", "Ni", "Ni", "Ni", "Ni", "Ni", "P", "P", "P", "P", "Ni", "Ni", "Ni", "Ni", "Ni", "Ni", "Ni", "Ni", "P", "P", "P", "P", "Ni", "Ni", "Ni", "Ni", "Ni", "Ni", "Ni", "Ni", "P", "P", "P", "P"], "cartesian_positions_angstrom": [[-6.797, 5.014, -15.591], [-6.019, 1.936, -15.558], [-11.745, 0.428, -15.514], [-12.444, 3.475, -15.48], [-8.94, 1.138, -14.562], [-3.879, 5.83, -14.433], [-9.724, 4.216, -14.382], [-3.083, 2.808, -14.326], [-7.599, 3.128, -14.155], [-6.801, 0.094, -14.076], [-1.142, 1.596, -14.01], [-1.984, 4.84, -13.944], [-5.437, 3.857, -13.865], [-4.67, 0.593, -13.768], [-11.983, 5.338, -13.731], [-11.192, 2.073, -13.644], [-6.559, 1.89, -12.757], [-1.031, 3.385, -12.689], [-7.492, 4.66, -12.628], [-4.344, 2.517, -12.537], [-9.014, 2.616, -12.463], [-9.708, 5.981, -12.412], [-10.937, 3.911, -12.382], [-2.53, 1.185, -12.357], [-10.179, 0.732, -12.25], [-3.587, 4.609, -12.048], [-5.578, 5.546, -12.03], [-1.608, 0.159, -10.791], [-10.624, 0.32, -10.766], [-7.663, 0.109, -10.603], [-4.464, 0.054, -10.593], [-7.565, 3.478, -10.388], [-1.551, 3.374, -10.338], [-4.48, 3.317, -10.114], [-10.683, 3.399, -10.085], [-6.081, 2.367, -9.947], [-9.098, 2.438, -9.952], [-12.189, 2.358, -9.826], [-2.977, 2.328, -9.696], [-12.235, 0.464, -9.561], [-6.139, 0.467, -9.476], [-9.074, 0.545, -9.397], [-2.971, 0.454, -9.372], [-1.496, 4.726, -8.962], [-7.584, 4.69, -8.886], [-10.667, 4.726, -8.808], [-4.536, 4.664, -8.794], [-10.625, 0.647, -8.156], [-4.576, 0.619, -8.118], [-1.489, 0.591, -8.077], [-7.587, 0.637, -8.065], [-12.161, 4.854, -7.441], [-6.082, 4.832, -7.431], [-9.116, 4.84, -7.409], [-3.039, 4.822, -7.394], [-9.126, 2.931, -7.154], [-6.065, 2.93, -7.137], [-12.154, 2.946, -7.115], [-3.033, 2.934, -7.063], [-10.644, 1.95, -6.796], [-1.508, 1.957, -6.783], [-4.557, 1.94, -6.784], [-7.594, 1.99, -6.773], [-1.511, 5.202, -6.287], [-10.639, 5.213, -6.27], [-7.597, 5.183, -6.28], [-4.566, 5.219, -6.266], [-10.634, 1.477, -5.038], [-7.597, 1.485, -5.028], [-4.562, 1.469, -5.027], [-1.514, 1.467, -5.028], [-1.519, 4.751, -4.484], [-10.634, 4.751, -4.484], [-7.596, 4.751, -4.484], [-4.557, 4.751, -4.484], [-12.153, 3.757, -4.196], [-9.115, 3.757, -4.196], [-6.076, 3.757, -4.196], [-3.038, 3.757, -4.196], [-12.153, 1.848, -3.866], [-9.115, 1.848, -3.866], [-6.076, 1.848, -3.866], [-3.038, 1.848, -3.866], [-1.519, 6.085, -3.178], [-10.634, 6.085, -3.178], [-7.596, 6.085, -3.178], [-4.557, 6.085, -3.178], [-10.634, 2.013, -2.462], [-7.596, 2.013, -2.462], [-4.557, 2.013, -2.462], [-1.519, 2.013, -2.462], [-10.634, 0.123, -1.775], [-7.596, 0.123, -1.775], [-4.557, 0.123, -1.775], [-1.519, 0.123, -1.775], [-12.153, 4.341, -1.445], [-9.115, 4.341, -1.445], [-6.076, 4.341, -1.445], [-3.038, 4.341, -1.445], [-10.634, 3.348, -1.156], [-7.596, 3.348, -1.156], [-4.557, 3.348, -1.156], [-1.519, 3.348, -1.156], [-12.153, 0.476, -0.616], [-9.115, 0.476, -0.616], [-6.076, 0.476, -0.616], [-3.038, 0.476, -0.616], [-10.634, 2.88, 0.616], [-7.596, 2.88, 0.616], [-4.557, 2.88, 0.616], [-1.519, 2.88, 0.616], [-12.153, 0.008, 1.156], [-9.115, 0.008, 1.156], [-6.076, 0.008, 1.156], [-3.038, 0.008, 1.156], [-12.153, 5.143, 1.445], [-9.115, 5.143, 1.445], [-6.076, 5.143, 1.445], [-3.038, 5.143, 1.445], [-12.153, 3.233, 1.775], [-9.115, 3.233, 1.775], [-6.076, 3.233, 1.775], [-3.038, 3.233, 1.775], [-12.153, 1.343, 2.462], [-9.115, 1.343, 2.462], [-6.076, 1.343, 2.462], [-3.038, 1.343, 2.462], [-10.634, 3.399, 3.178], [-7.596, 3.399, 3.178], [-4.557, 3.399, 3.178], [-1.519, 3.399, 3.178], [-10.634, 1.509, 3.866], [-7.596, 1.509, 3.866], [-4.557, 1.509, 3.866], [-1.519, 1.509, 3.866], [-12.153, 5.727, 4.196], [-9.115, 5.727, 4.196], [-6.076, 5.727, 4.196], [-3.038, 5.727, 4.196], [-10.634, 4.734, 4.484], [-7.596, 4.734, 4.484], [-4.557, 4.734, 4.484], [-1.519, 4.734, 4.484], [-12.147, 1.888, 5.038], [-9.111, 1.872, 5.033], [-6.082, 1.884, 5.032], [-3.041, 1.888, 5.02], [-10.639, 4.295, 6.285], [-7.591, 4.272, 6.268], [-4.563, 4.272, 6.272], [-1.512, 4.263, 6.268], [-9.121, 1.359, 6.78], [-6.075, 1.402, 6.784], [-3.035, 1.403, 6.774], [-12.149, 1.432, 6.809], [-1.514, 0.424, 7.073], [-4.558, 0.418, 7.079], [-10.648, 0.406, 7.105], [-7.586, 0.416, 7.162], [-3.036, 4.661, 7.395], [-9.117, 4.626, 7.404], [-6.066, 4.648, 7.415], [-12.162, 4.634, 7.443], [-3.047, 2.765, 8.056], [-9.111, 2.716, 8.076], [-6.084, 2.718, 8.136], [-12.135, 2.748, 8.158], [-7.585, 4.723, 8.814], [-1.527, 4.799, 8.832], [-4.592, 4.815, 8.868], [-10.613, 4.769, 8.919], [-7.641, 2.806, 9.419], [-4.515, 2.891, 9.42], [-10.586, 2.879, 9.489], [-1.621, 2.925, 9.504], [-1.518, 1.042, 9.738], [-4.547, 0.99, 9.763], [-10.591, 0.982, 9.803], [-7.554, 0.95, 9.941], [-7.532, 6.061, 10.075], [-0.013, 0.041, 10.136], [-4.518, 6.156, 10.242], [-10.623, 6.062, 10.333], [-6.077, 3.166, 10.732], [-3.13, 3.208, 10.666], [-9.056, 3.076, 10.723], [-12.257, 3.237, 10.754], [-8.265, 4.341, 11.962], [-12.341, 4.163, 12.078], [-6.968, 0.806, 12.337], [-5.914, 2.787, 12.288], [-1.939, 5.414, 12.33], [-6.639, 5.732, 12.447], [-3.725, 3.44, 12.476], [-10.543, 5.251, 12.581], [-11.483, 1.088, 12.622], [-9.425, 1.727, 12.617], [-3.006, -0.011, 12.619], [-11.375, 3.006, 13.778], [-2.784, 1.899, 13.693], [-9.294, 3.636, 13.764], [-4.92, 1.391, 13.822], [-5.618, 4.317, 13.964], [-1.549, 3.664, 14.019], [-3.365, 4.973, 14.055], [-7.367, 2.58, 14.014], [-8.344, 0.547, 14.117], [-0.878, 0.977, 14.158], [-7.953, 5.358, 14.202], [-12.183, 6.056, 14.38], [-3.798, 3.153, 15.358], [-3.071, 0.283, 15.348], [-10.246, 4.812, 15.379], [-9.538, 1.994, 15.379], [-5.924, 2.752, 15.724], [-6.634, 5.832, 15.824], [-12.372, 4.23, 15.716], [-11.613, 1.304, 15.823], [-2.341, 5.291, 16.049], [-1.577, 2.265, 16.202], [-7.262, 0.808, 16.078], [-8.003, 3.844, 16.199], [-5.177, 4.556, 17.129], [-4.392, 1.499, 17.186], [-11.587, 6.15, 17.13], [-10.908, 3.076, 17.165], [-3.06, 3.518, 17.444], [-2.298, 0.415, 17.446], [-9.506, 5.085, 17.456], [-8.745, 2.021, 17.451], [-0.964, 4.142, 17.809], [-0.192, 0.943, 17.846], [-7.421, 5.652, 17.873], [-6.636, 2.538, 17.839], [-4.363, 3.174, 19.191], [-3.587, 0.082, 19.2], [-10.806, 4.702, 19.164], [-10.055, 1.632, 19.159], [-12.719, 5.808, 19.23], [-11.98, 2.757, 19.163], [-5.482, 1.241, 19.235], [-6.276, 4.288, 19.226], [-2.796, 5.195, 19.251], [-2.049, 2.158, 19.126], [-7.739, 0.642, 19.268], [-8.484, 3.692, 19.257], [-0.944, 4.029, 20.594], [-0.233, 1.049, 20.563], [-7.402, 5.674, 20.612], [-6.603, 2.55, 20.63], [-3.06, 3.487, 20.932], [-2.322, 0.444, 20.972], [-9.494, 5.05, 20.914], [-8.716, 2.008, 20.887]]}, "structure_relaxed_in_r2scan": {"lattice_angstrom": [[-1.519, 6.128, 0.0], [-12.153, 0.0, 0.0], [-4.058, -1.924, 36.808]], "species": ["Ni", "Ni", "Ni", "Ni", "Ni", "Ni", "Ni", "Ni", "P", "P", "P", "P", "Ni", "Ni", "Ni", "Ni", "Ni", "Ni", "Ni", "P", "Ni", "Ni", "P", "Ni", "P", "Ni", "P", "O", "O", "O", "O", "Ga", "Ga", "Ga", "Ga", "O", "O", "O", "O", "Ga", "Ga", "Ga", "Ga", "O", "O", "O", "O", "O", "O", "O", "O", "Ga", "Ga", "Ga", "Ga", "O", "O", "O", "O", "Ga", "Ga", "Ga", "Ga", "O", "O", "O", "O", "O", "O", "O", "O", "Ga", "Ga", "Ga", "Ga", "O", "O", "O", "O", "Ga", "Ga", "Ga", "Ga", "O", "O", "O", "O", "O", "O", "O", "O", "Ga", "Ga", "Ga", "Ga", "O", "O", "O", "O", "Ga", "Ga", "Ga", "Ga", "O", "O", "O", "O", "O", "O", "O", "O", "Ga", "Ga", "Ga", "Ga", "O", "O", "O", "O", "Ga", "Ga", "Ga", "Ga", "O", "O", "O", "O", "O", "O", "O", "O", "Ga", "Ga", "Ga", "Ga", "O", "O", "O", "O", "Ga", "Ga", "Ga", "Ga", "O", "O", "O", "O", "O", "O", "O", "O", "Ga", "Ga", "Ga", "Ga", "O", "O", "O", "O", "Ga", "Ga", "Ga", "Ga", "O", "O", "O", "O", "O", "O", "O", "O", "Ga", "Ga", "Ga", "Ga", "O", "O", "O", "O", "Ga", "Ga", "Ga", "Ga", "O", "O", "O", "O", "Ni", "P", "Ni", "P", "Ni", "P", "Ni", "Ni", "P", "Ni", "Ni", "Ni", "P", "P", "Ni", "Ni", "Ni", "P", "Ni", "P", "Ni", "Ni", "Ni", "Ni", "Ni", "Ni", "Ni", "P", "P", "P", "P", "Ni", "Ni", "Ni", "Ni", "Ni", "Ni", "Ni", "Ni", "P", "P", "P", "P", "Ni", "Ni", "Ni", "Ni", "Ni", "Ni", "Ni", "Ni", "P", "P", "P", "P", "Ni", "Ni", "Ni", "Ni", "Ni", "Ni", "Ni", "Ni", "P", "P", "P", "P"], "cartesian_positions_angstrom": [[-6.752, 4.938, -15.642], [-5.97, 1.817, -15.613], [-11.69, 0.368, -15.547], [-12.47, 3.425, -15.485], [-8.897, 1.076, -14.616], [-3.818, 5.764, -14.472], [-9.657, 4.198, -14.428], [-3.052, 2.72, -14.405], [-7.532, 3.085, -14.216], [-6.769, 0.015, -14.122], [-1.105, 1.532, -14.046], [-1.939, 4.759, -13.991], [-5.392, 3.756, -13.946], [-4.615, 0.458, -13.759], [-11.925, 5.3, -13.726], [-11.158, 2.047, -13.678], [-6.524, 1.803, -12.849], [-1.001, 3.32, -12.716], [-7.463, 4.595, -12.653], [-4.316, 2.459, -12.58], [-8.997, 2.586, -12.58], [-9.701, 5.975, -12.431], [-10.886, 3.88, -12.354], [-2.548, 1.132, -12.419], [-10.154, 0.728, -12.264], [-3.615, 4.548, -11.986], [-5.618, 5.435, -11.936], [-1.636, 0.177, -10.763], [-10.618, 0.344, -10.774], [-7.671, 0.098, -10.592], [-4.47, 0.093, -10.569], [-7.592, 3.482, -10.401], [-1.573, 3.387, -10.352], [-4.51, 3.36, -10.091], [-10.69, 3.389, -10.068], [-6.087, 2.379, -9.946], [-9.101, 2.451, -9.867], [-12.212, 2.368, -9.807], [-3.008, 2.366, -9.675], [-12.254, 0.477, -9.581], [-6.149, 0.479, -9.485], [-9.077, 0.561, -9.402], [-2.984, 0.497, -9.361], [-1.507, 4.748, -8.946], [-7.592, 4.707, -8.861], [-10.675, 4.734, -8.791], [-4.552, 4.695, -8.756], [-10.631, 0.662, -8.147], [-4.582, 0.645, -8.095], [-1.5, 0.616, -8.065], [-7.592, 0.651, -8.06], [-12.163, 4.881, -7.449], [-6.092, 4.862, -7.431], [-9.117, 4.858, -7.42], [-3.043, 4.85, -7.4], [-9.129, 2.956, -7.102], [-6.072, 2.958, -7.106], [-12.156, 2.971, -7.09], [-3.037, 2.963, -7.036], [-10.647, 1.967, -6.799], [-1.511, 1.983, -6.785], [-4.561, 1.969, -6.781], [-7.597, 2.003, -6.777], [-1.514, 5.208, -6.277], [-10.641, 5.224, -6.258], [-7.603, 5.198, -6.264], [-4.569, 5.231, -6.248], [-10.636, 1.493, -5.031], [-7.596, 1.502, -5.021], [-4.562, 1.49, -5.018], [-1.515, 1.489, -5.022], [-1.519, 4.751, -4.484], [-10.634, 4.751, -4.484], [-7.596, 4.751, -4.484], [-4.557, 4.751, -4.484], [-12.153, 3.757, -4.196], [-9.115, 3.757, -4.196], [-6.076, 3.757, -4.196], [-3.038, 3.757, -4.196], [-12.153, 1.848, -3.866], [-9.115, 1.848, -3.866], [-6.076, 1.848, -3.866], [-3.038, 1.848, -3.866], [-1.519, 6.085, -3.178], [-10.634, 6.085, -3.178], [-7.596, 6.085, -3.178], [-4.557, 6.085, -3.178], [-10.634, 2.013, -2.462], [-7.596, 2.013, -2.462], [-4.557, 2.013, -2.462], [-1.519, 2.013, -2.462], [-10.634, 0.123, -1.775], [-7.596, 0.123, -1.775], [-4.557, 0.123, -1.775], [-1.519, 0.123, -1.775], [-12.153, 4.341, -1.445], [-9.115, 4.341, -1.445], [-6.076, 4.341, -1.445], [-3.038, 4.341, -1.445], [-10.634, 3.348, -1.156], [-7.596, 3.348, -1.156], [-4.557, 3.348, -1.156], [-1.519, 3.348, -1.156], [-12.153, 0.476, -0.616], [-9.115, 0.476, -0.616], [-6.076, 0.476, -0.616], [-3.038, 0.476, -0.616], [-10.634, 2.88, 0.616], [-7.596, 2.88, 0.616], [-4.557, 2.88, 0.616], [-1.519, 2.88, 0.616], [-12.153, 0.008, 1.156], [-9.115, 0.008, 1.156], [-6.076, 0.008, 1.156], [-3.038, 0.008, 1.156], [-12.153, 5.143, 1.445], [-9.115, 5.143, 1.445], [-6.076, 5.143, 1.445], [-3.038, 5.143, 1.445], [-12.153, 3.233, 1.775], [-9.115, 3.233, 1.775], [-6.076, 3.233, 1.775], [-3.038, 3.233, 1.775], [-12.153, 1.343, 2.462], [-9.115, 1.343, 2.462], [-6.076, 1.343, 2.462], [-3.038, 1.343, 2.462], [-10.634, 3.399, 3.178], [-7.596, 3.399, 3.178], [-4.557, 3.399, 3.178], [-1.519, 3.399, 3.178], [-10.634, 1.509, 3.866], [-7.596, 1.509, 3.866], [-4.557, 1.509, 3.866], [-1.519, 1.509, 3.866], [-12.153, 5.727, 4.196], [-9.115, 5.727, 4.196], [-6.076, 5.727, 4.196], [-3.038, 5.727, 4.196], [-10.634, 4.734, 4.484], [-7.596, 4.734, 4.484], [-4.557, 4.734, 4.484], [-1.519, 4.734, 4.484], [-12.152, 1.875, 5.029], [-9.116, 1.866, 5.02], [-6.08, 1.88, 5.02], [-3.041, 1.877, 5.012], [-10.649, 4.294, 6.272], [-7.596, 4.277, 6.258], [-4.569, 4.293, 6.268], [-1.521, 4.279, 6.264], [-9.131, 1.372, 6.779], [-6.087, 1.415, 6.786], [-3.045, 1.404, 6.776], [-12.158, 1.432, 6.811], [-1.523, 0.43, 7.068], [-4.57, 0.427, 7.057], [-10.654, 0.41, 7.085], [-7.597, 0.414, 7.086], [-3.046, 4.668, 7.413], [-9.126, 4.637, 7.405], [-6.078, 4.663, 7.427], [-12.166, 4.639, 7.451], [-3.061, 2.763, 8.05], [-9.132, 2.733, 8.057], [-6.095, 2.739, 8.119], [-12.16, 2.749, 8.147], [-7.599, 4.763, 8.791], [-1.546, 4.804, 8.821], [-4.6, 4.829, 8.859], [-10.643, 4.79, 8.879], [-7.658, 2.845, 9.419], [-4.541, 2.902, 9.415], [-10.591, 2.898, 9.484], [-1.632, 2.91, 9.49], [-1.544, 1.03, 9.774], [-4.589, 1.0, 9.751], [-10.633, 1.001, 9.796], [-7.614, 0.973, 9.795], [-7.602, 6.108, 10.093], [-0.036, 0.03, 10.152], [-4.57, 6.171, 10.277], [-10.644, 6.099, 10.315], [-6.099, 3.198, 10.725], [-3.138, 3.189, 10.637], [-9.068, 3.145, 10.683], [-12.252, 3.25, 10.716], [-8.321, 4.494, 11.899], [-12.317, 4.181, 12.028], [-6.842, 0.813, 12.45], [-5.847, 2.755, 12.267], [-1.887, 5.41, 12.365], [-6.594, 5.698, 12.478], [-3.676, 3.444, 12.453], [-10.564, 5.325, 12.573], [-11.382, 1.064, 12.686], [-9.333, 1.731, 12.633], [-2.986, -0.022, 12.679], [-11.341, 3.049, 13.672], [-2.808, 1.873, 13.732], [-9.259, 3.627, 13.719], [-4.906, 1.249, 14.131], [-5.582, 4.254, 13.952], [-1.524, 3.606, 14.057], [-3.307, 4.941, 14.072], [-7.356, 2.558, 14.069], [-8.338, 0.518, 14.157], [-0.865, 0.95, 14.168], [-7.939, 5.282, 14.259], [-12.192, 5.978, 14.431], [-3.738, 3.15, 15.412], [-2.983, 0.186, 15.42], [-10.219, 4.749, 15.398], [-9.525, 1.958, 15.402], [-5.873, 2.716, 15.739], [-6.575, 5.777, 15.858], [-12.336, 4.15, 15.779], [-11.59, 1.24, 15.872], [-2.238, 5.265, 16.072], [-1.505, 2.216, 16.253], [-7.244, 0.752, 16.105], [-7.965, 3.806, 16.268], [-5.102, 4.518, 17.184], [-4.312, 1.459, 17.225], [-11.601, 6.072, 17.154], [-10.878, 3.026, 17.215], [-3.042, 3.454, 17.502], [-2.272, 0.363, 17.513], [-9.486, 5.037, 17.483], [-8.722, 1.964, 17.472], [-0.968, 4.062, 17.88], [-0.186, 0.9, 17.912], [-7.388, 5.63, 17.89], [-6.591, 2.479, 17.849], [-4.361, 3.114, 19.25], [-3.597, 0.041, 19.26], [-10.792, 4.644, 19.196], [-10.044, 1.562, 19.182], [-12.706, 5.747, 19.256], [-11.956, 2.704, 19.202], [-5.482, 1.194, 19.274], [-6.26, 4.244, 19.234], [-2.818, 5.145, 19.314], [-2.052, 2.096, 19.214], [-7.734, 0.591, 19.27], [-8.469, 3.638, 19.202], [-0.926, 3.984, 20.6], [-0.195, 0.998, 20.583], [-7.376, 5.602, 20.613], [-6.597, 2.536, 20.627], [-3.047, 3.448, 20.987], [-2.308, 0.427, 21.017], [-9.461, 4.977, 20.953], [-8.688, 1.976, 20.894]]}}], "notes_on_the_results": {"notes": ["the search could add or remove atoms at the chemical potentials given, as if from a reservoir, and the interface energy includes what that gained; had the two crystals been their only source, with pure elements left over, the same cells would give 1.66 J/m², or less if those elements reacted in turn", "the valence edge is the highest level on the k-mesh, without spin–orbit coupling, so the gap and the hole barrier may be a little over this method's converged values"]}, "run_times": ["structure search with the learned potential PET-MAD, 3 runs (244 to 254 atoms): 878 to 1,494 s each on 16 vCPUs (AMD EPYC, Intel Xeon).", "r²SCAN relaxation, 3 runs (244 to 254 atoms): 581 to 819 s each on 16 vCPUs (AMD EPYC, Intel Xeon).", "r²SCAN single point (246 atoms): 1,046 s on 16 vCPUs (AMD EPYC).", "r²SCAN single point, 2 runs (244 to 254 atoms): 250 to 365 s each on 16 vCPUs (AMD EPYC, Intel Xeon)."]}